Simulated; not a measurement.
{"formula": "Li3P7", "space_group": "P2_12_12_1", "property": "band gap", "method": {"name": "HSE06, without phonons or spin–orbit coupling, but for the values that name the coupling", "program": "dft", "known_error": "In our tests on 150 semiconductors to which it gave 1 to 4 eV, HSE06 missed the measured gap by 0.3 eV on average, and was up to about 1 eV too narrow in ionic ones."}, "notes": ["HSE06's band edges were sought on its k-mesh, at points where the ground state's bands lie at or near their edges, and where its own levels pointed to a narrower gap. So a place that symmetry doesn't fix is usually taken from those bands, and is only rough.", "Coordinates of k are in the reciprocal axes of the conventional cell."], "values": {"band_gap_eV": 2.53, "gap_type": "indirect", "valence_top_at": "Γ", "conduction_bottom_at": "near k = (0.33, 0, 0)", "least_direct_gap_eV": 2.66, "least_direct_gap_at": "near k = (0.04, 0.06, 0.28)", "band_gap_with_spin_orbit_eV": 2.53}, "structure": {"cell": {"a": 7.625, "b": 9.831, "c": 10.536}, "sites": [["Li", "4a", 0.0703, 0.0255, 0.0147], ["Li", "4a", 0.0977, 0.801, 0.8093], ["Li", "4a", 0.1508, 0.6929, 0.3161], ["P", "4a", 0.0334, 0.9298, 0.2343], ["P", "4a", 0.0339, 0.9436, 0.566], ["P", "4a", 0.0945, 0.6334, 0.0048], ["P", "4a", 0.1265, 0.2816, 0.0046], ["P", "4a", 0.1366, 0.0483, 0.3882], ["P", "4a", 0.1841, 0.4287, 0.6178], ["P", "4a", 0.218, 0.3747, 0.1805]], "relaxed_in": "r²SCAN", "starting_structure": "a calculated one from the Materials Project"}, "ground_state": {"method": "r²SCAN", "program": "dft", "energy_above_hull_meV_per_atom": 3, "band_gap_eV": 2.08, "magnetic_order": "none"}, "notes_on_the_results": {"notes": ["At their nearest, the two edges' k-points lie 0.27 Å⁻¹ apart.", "Spin–orbit coupling doesn't change the gap in r²SCAN on this structure, and so is taken not to change HSE06's."]}, "run_times": {"this_property": ["HSE06 single point with band energies (40 atoms, 3×3×3 k-mesh, bands at 8 k-points): 75 s on 32 vCPUs (AMD EPYC).", "r²SCAN+SOC single point with band energies (40 atoms, 3×3×3 k-mesh, with a search for the band edges over many further k-points): 3.4 min on 16 vCPUs (AMD EPYC).", "Together these used 95 vCPU-minutes.", "Of these, the runs added for a study of the band edges with spin–orbit coupling (methods run: r²SCAN+SOC) used 55 vCPU-minutes.", "A calculation may also rest on runs that weren't added for it."]}}